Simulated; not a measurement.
{"formula": "Cu3Ag4", "space_group": "I4mm", "property": "relaxed structure and formation energy", "method": {"name": "r²SCAN", "program": "dft", "known_error": "On alloys and other crystals with few anions or none in our tests, it missed measured formation enthalpies by 0.05 eV per atom and volumes by 1.5% on average. Its competing phases and elements may have used any of our builds. Put on one zero, their energies agreed within 0.13 meV per atom in nine of ten, but about one magnetic run in fifty ended in another state."}, "notes": ["A learned potential took the relaxation's first steps, and DFT finished it. No distortion of lower symmetry was looked for, except any that an order of spins or orbitals brings, so the crystal may be unstable against one.", "The hull is built from a list of measured and predicted phases of these elements, in the same method. Most of those were relaxed by a learned potential and then loosely by DFT, which in a few left the potential's cell as it was.", "In our tests the cohesive energies of 22 transition metals missed by 0.4 eV per atom on average, and a compound carries its elements' errors in proportion.", "The states at the Fermi level are averaged over about 0.1 eV.", "A label such as Cu1 counts that element's sites, in the structure's order.", "The formation energy is relative to fcc Cu and fcc Ag."], "structure": {"cell": {"a": 2.84, "c": 25.681}, "sites": [["Cu", "2a", 0, 0, 0], ["Cu", "2a", 0, 0, 0.1399], ["Cu", "2a", 0, 0, 0.4446], ["Ag", "2a", 0, 0, 0.2921], ["Ag", "2a", 0, 0, 0.5701], ["Ag", "2a", 0, 0, 0.7095], ["Ag", "2a", 0, 0, 0.8745]], "relaxed_in": "r²SCAN", "before_relaxation": {"source": "a calculated one from the Open Quantum Materials Database", "space_group": "I4mm", "cell": {"a": 2.857, "c": 26.369}, "sites": [["Cu", "2a", 0, 0, 0], ["Cu", "2a", 0, 0, 0.1413], ["Cu", "2a", 0, 0, 0.4432], ["Ag", "2a", 0, 0, 0.2915], ["Ag", "2a", 0, 0, 0.5712], ["Ag", "2a", 0, 0, 0.7106], ["Ag", "2a", 0, 0, 0.873]]}}, "values": {"formation_energy_eV_per_atom": 0.082, "energy_above_hull_meV_per_atom": 82, "cohesive_energy_eV_per_atom": 3.23, "band_gap_eV": 0.0, "states_at_fermi_level_per_eV_per_atom": 0.27, "unenhanced_sommerfeld_coefficient_mJ_per_K2_per_mol_of_atoms": 0.65, "density_g_per_cm3": 9.97, "volume_Å3_per_atom": 14.8, "magnetic_order": "none", "dimensions_of_bonding": 3, "is_polar": true, "nearest_neighbours_Å": {"Cu–Cu": 2.46, "Cu–Ag": 2.69, "Ag–Ag": 2.84}, "neighbours": {"Cu1 and Cu3": "8 Cu (4 at 2.46 and 4 at 2.84 Å) and 4 Ag at 2.70 Å", "Cu2": "8 Ag at 2.69 Å and 4 Cu at 2.84 Å [cuboctahedron]", "Ag1": "12 Ag (4 at 2.84 and 8 at 2.92 Å) [cuboctahedron]", "Ag2": "8 Cu (4 at 2.69 and 4 at 2.70 Å) and 4 Ag at 2.84 Å", "Ag3 and Ag4": "4 Cu at 2.69 to 2.70 Å and 8 Ag at 2.84 to 2.92 Å"}, "lowest_mixture_of_other_formulas": [{"formula": "Ag", "share_of_atoms": 0.571}, {"formula": "Cu", "share_of_atoms": 0.429}], "energy_above_that_mixture_meV_per_atom": 82}, "notes_on_the_results": {"notes": ["Another structure of this formula, one from OQMD in space group I4/mmm, lies 28 meV per atom below the crystal. That structure has a formation energy of 0.054 eV per atom and 14.8 Å³ per atom, and is listed with 7 atoms in its primitive cell. On its own mesh of k-points, that structure's gap is zero in r²SCAN.", "No lower state came from starting with parallel spins."]}, "run_times": {"relaxation_and_ground_state": ["The learned potential PET-MAD, first guess at the structure, which DFT may not use (7 atoms): 12 s on 4 vCPUs (AMD EPYC).", "r²SCAN single point, 5 runs (7 atoms): from 14 s (81 k-points, spin-polarised) to 41 s (900 k-points) on 4 vCPUs (Intel Xeon), summing to 2.0 min.", "r²SCAN relaxation (7 atoms, 400 k-points, 4 steps): 27 s on 4 vCPUs (Intel Xeon).", "r²SCAN relaxation (7 atoms, 900 k-points, 6 steps): 28 s on 16 vCPUs (Intel Xeon).", "r²SCAN single point with band energies (7 atoms, 400 k-points, bands at 198 k-points): 42 s on 4 vCPUs (Intel Xeon).", "Together these used 21 vCPU-minutes."]}}